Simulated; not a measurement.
{"formula": "Sr2InSn3", "space_group": "Cm", "property": "orbital make-up of the electronic states", "method": {"name": "r²SCAN, with Löwdin's projections of the states", "program": "our DFT code", "known_error": "In our tests on 61 crystals, our DFT code and VASP agreed within 0.05 eV on a centre and 1 point on a share nine times in ten, but another choice of orbitals often changes a share by 10 to 60% of itself, and typically moves a centre by 0.1 eV, or by 0.3 for an early metal's d and 0.7 for a metal's p."}, "notes": ["Our DFT code projects the states on free atoms' orbitals, made orthogonal by Löwdin's method, and our own script averages over energy, so counts and shares are approximate.", "A shell's centre is the mean energy of the middle 80% of its filled states, over all its element's atoms, and its marks are the means around their 10% and 90% points. Its count includes its share of the bonds, so a formally empty shell has one too.", "Energies are from the Fermi level, and states are counted down to −17 eV. A shell may have gaps between its marks, so its centre is a mean and needn't be a level. Weight in a distant band can pull a mark far out, and the centre too.", "Densities of states are of both spins, and are converged to about 5%, except beside narrow peaks and in dips. Those at the Fermi level are averaged over about 0.1 eV, so beside a steep edge they take in its tail.", "The rest of the states lies in shells that aren't named, such as most elements' outer s, or in no orbital, as between the atoms. Most metals' empty p shells aren't projected on, so their neighbours' counts and shares take in part of that weight.", "The empty d shell of Sr is projected on for the shares, and not for the counts.", "The d shell of Sr is wide enough to take in part of the neighbours' states, so its weight at the Fermi level can be too high.", "These states are calculated without spin–orbit coupling, which would split In 5p and Sn 5p."], "values": {"filled_shells": {"In 5s": {"electrons_per_atom": 1.4, "centre_eV": -5.47, "lower_mark_eV": -8.5, "upper_mark_eV": -1.5}, "In 5p": {"electrons_per_atom": 2.3, "centre_eV": -2.86, "lower_mark_eV": -7.8, "upper_mark_eV": -0.6}, "Sn 5s": {"electrons_per_atom": 1.6, "centre_eV": -7.31, "lower_mark_eV": -9.5, "upper_mark_eV": -2.7}, "Sn 5p": {"electrons_per_atom": 3.0, "centre_eV": -2.61, "lower_mark_eV": -6.3, "upper_mark_eV": -0.7}}, "states_at_the_fermi_level_per_eV_per_atom": 0.44, "mean_states_per_eV_per_atom_in_ranges_from_the_fermi_level": {"−1.5 to 0 eV": 0.45, "−0.3 to 0 eV": 0.45, "0 to 0.3 eV": 0.38, "0 to 1.5 eV": 0.56}, "shares_at_the_fermi_level_percent": {"Sn 5p": 37, "Sr 4d": 32, "In 5p": 12, "Sn 5s": 8, "In 5s": 3, "the rest": 7}, "states_at_the_fermi_level_per_eV_per_atom_of_its_element": {"Sr 4d": 0.43, "In 5s": 0.092, "In 5p": 0.33, "Sn 5s": 0.068, "Sn 5p": 0.33}}, "structure": {"cell": {"a": 12.518, "b": 4.747, "c": 7.857, "beta": 127.21}, "sites": [["Sr", "2a", 0, 0, 0], ["Sr", "2a", 0.1291, 0, 0.6305], ["In", "2a", 0.4062, 0, 0.2237], ["Sn", "2a", 0.4087, 0, 0.6145], ["Sn", "2a", 0.7187, 0, 0.4065], ["Sn", "2a", 0.7271, 0, 0.027]], "relaxed_in": "r²SCAN", "starting_structure": "a calculated one from the Alexandria database"}, "ground_state": {"method": "r²SCAN", "program": "our DFT code", "energy_above_hull_meV_per_atom": 79, "magnetic_order": "none"}, "notes_on_the_results": {"notes": ["Within 1.5 eV of the Fermi level the density of states, per eV and atom and averaged over about 0.1 eV, is highest (0.71) at +0.70 eV. Within 1.5 eV of the Fermi level it is lowest (0.34) at +0.25 eV."]}, "run_times": {"this_property": ["Our DFT code, r²SCAN single point with density of states, 2 runs (6 atoms, 9×9×9 k-mesh, 16×16×16 k-mesh for the density of states): 68 s to 1.7 min each on 16 vCPUs (AMD EPYC).", "Of these, the runs added for the analysis of the shells (methods run: r²SCAN) used 27 vCPU-minutes.", "Of these, the runs added for the analysis of the Fermi level (methods run: r²SCAN) used 18 vCPU-minutes.", "A calculation may also rest on runs that weren't added for it."]}}